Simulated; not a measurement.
{"formula": "Fe5Rh2Pd2", "space_group": "C2/m", "property": "electric field gradients and quadrupole couplings", "method": {"name": "r²SCAN", "program": "our DFT code", "known_error": "In our tests on 74 crystals, none a known magnet or with a U, 83 quadrupole couplings lay typically 10% from the measured ones, but small ones can be far off, and in four salts with nearly degenerate d orbitals Fe's Mössbauer splittings were mostly 1.6 to 3 times too large."}, "notes": ["The gradients are for atoms at rest. Vzz is the tensor's principal value of largest size. A coupling is the size of eQVzz/h, for the isotope's tabulated quadrupole moment Q (Stone, IAEA, INDC(NDS)-0833, 2021). A site's number counts its element's sites in the structure's order.", "The gradient at Pd is what is left of large parts that cancel. In our repeats of gradients over 0.3 × 10²¹ V/m² that passed our other checks, our DFT code's and VASP's sizes differed by over a quarter at 3 of 36 sites of Pd and 12 of 55 of Pt.", "The gradients are those of the magnetic state, whose order, uneven filling of the orbitals or slight distortion can give a site a gradient or an asymmetry that the structure's symmetry forbids. Where it makes a site's atoms differ, the largest is given. An NQR line leaves out the hyperfine field of that order, which would split it.", "The remaining notes are on the crystal's structure and ground state.", "r²SCAN puts the magnetic metals Cr, Fe and Co too low in energy beside many of their compounds, so one that has been made can seem unstable, most of all where that element is among its competing phases.", "r²SCAN can give a metal moments that are too large, or that the real one lacks, and can choose the wrong order."], "caution": "Some of these results are doubtful; see the notes after them.", "structure": {"cell": {"a": 22.688, "b": 4.056, "c": 2.647, "beta": 98.5}, "sites": [["Fe", "2a", 0, 0, 0], ["Fe", "4i", 0.222, 0, 1.1242], ["Fe", "4i", 0.4482, 0, 0.6082], ["Rh", "4i", 0.3273, 0, 0.5781], ["Pd", "4i", 0.1069, 0, 0.8351]], "relaxed_in": "r²SCAN", "starting_structure": "a calculated one from the Alexandria database"}, "values": {"sites": {"Fe1": {"Vzz_1e21_V_per_m2": -3.13, "asymmetry": 0.31}, "Fe2": {"Vzz_1e21_V_per_m2": -1.96, "asymmetry": 0.6}, "Fe3": {"Vzz_1e21_V_per_m2": 0.71, "asymmetry": 0.89}, "Rh": {"Vzz_1e21_V_per_m2": -1.86, "asymmetry": 0.9}, "Pd": {"Vzz_1e21_V_per_m2": -2.5, "asymmetry": 0.23, "Vzz_axis": "towards a neighbouring Pd", "isotope": "105Pd", "quadrupole_coupling_size_MHz": 39.9, "highest_NQR_line_MHz": 11.9}}}, "ground_state": {"method": "r²SCAN", "program": "our DFT code", "energy_above_hull_meV_per_atom": 136, "magnetic_order": "ferromagnetic"}, "notes_on_the_results": {"notes": ["By Löwdin's projections, Pd's d orbitals hold 9.31 electrons, and dxy + dx²−y² − (dxz + dyz)/2 − dz² is +0.01, with z along the axis of Vzz. These counts move charge from anions to cations, so they compare only between sites with like neighbours, and to about 0.03 electron. A positive imbalance makes Vzz more positive, but uneven p orbitals, which aren't counted, often outweigh it.", "At Fe1, Fe2, Fe3 and Rh, a coarser mesh of k-points may change the gradient by up to a quarter, or by 0.04 × 10²¹ V/m² where it is small.", "Where the asymmetry is near 1, Vzz's sign and axis say little.", "The remaining notes are on the crystal's structure and ground state.", "The ground state leaves out spin–orbit coupling, which is strong on Rh, and can change or remove the moments, and with them the order and any gap."]}, "run_times": {"this_property": ["Our DFT code, r²SCAN single point with electric field gradients, 2 runs (9 atoms, spin-polarised): 2.0 min (1,536 k-points) and 3.5 min (3,520 k-points) on 16 vCPUs (AMD EPYC).", "Our DFT code, r²SCAN single point (9 atoms, 800 k-points, spin-polarised): 60 s on 16 vCPUs (AMD EPYC).", "Together these used 1.7 vCPU-hours."]}}